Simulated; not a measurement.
{"formula": "ZrTiAu6", "space_group": "C2/m", "property": "orbital make-up of the electronic states", "method": {"name": "r²SCAN, with Löwdin's projections of the states", "program": "our DFT code", "known_error": "In our tests on 61 crystals, our DFT code and VASP agreed within 0.05 eV on a centre and 1 point on a share nine times in ten, but another choice of orbitals often changes a share by 10 to 60% of itself, and typically moves a centre by 0.1 eV, or by 0.3 for an early metal's d and 0.7 for a metal's p."}, "notes": ["Our DFT code projects the states on free atoms' orbitals, made orthogonal by Löwdin's method, and our own script averages over energy, so counts and shares are approximate.", "A shell's centre is the mean energy of the middle 80% of its filled states, over all its element's atoms, and its marks are the means around their 10% and 90% points. Its count includes its share of the bonds, so a formally empty shell has one too.", "Energies are from the Fermi level, and states are counted down to −12 eV, or −17 for Zr 4d and Ti 3d. A shell may have gaps between its marks, so its centre is a mean and needn't be a level. Weight in a distant band can pull a mark far out, and the centre too.", "Densities of states are of both spins, and are converged to about 5%, except beside narrow peaks and in dips. Those at the Fermi level are averaged over about 0.1 eV, so beside a steep edge they take in its tail.", "The rest of the states lies in shells that aren't named, such as most elements' outer s, or in no orbital, as between the atoms. Most metals' empty p shells aren't projected on, so their neighbours' counts and shares take in part of that weight.", "These states are calculated without spin–orbit coupling, which would split Au 5d.", "The remaining notes are on the crystal's structure and ground state.", "r²SCAN can give a metal moments that are too large, or that the real one lacks, and can choose the wrong order."], "structure": {"cell": {"a": 8.813, "b": 4.293, "c": 8.562, "beta": 119.06}, "sites": [["Zr", "2a", 0, 0, 0], ["Ti", "2c", 0, 0, 0.5], ["Au", "4i", 0.2478, 0, 0.8675], ["Au", "4i", 0.2517, 0, 0.381], ["Au", "4i", 0.4967, 0, 0.2503]], "relaxed_in": "r²SCAN", "starting_structure": "a calculated one from the Alexandria database"}, "values": {"filled_shells": {"Zr 4d": {"electrons_per_atom": 3.1, "centre_eV": -2.99, "lower_mark_eV": -6.7, "upper_mark_eV": -0.3}, "Ti 3d": {"electrons_per_atom": 2.9, "centre_eV": -1.92, "lower_mark_eV": -6.0, "upper_mark_eV": -0.2}, "Au 5d": {"electrons_per_atom": 9.6, "centre_eV": -4.92, "lower_mark_eV": -6.6, "upper_mark_eV": -3.1}}, "states_at_the_fermi_level_per_eV_per_atom": 0.46, "mean_states_per_eV_per_atom_in_ranges_from_the_fermi_level": {"−1.5 to 0 eV": 0.5, "−0.3 to 0 eV": 0.54, "0 to 0.3 eV": 0.52, "0 to 1.5 eV": 0.72}, "shares_at_the_fermi_level_percent": {"Ti 3d": 37, "Zr 4d": 27, "Au 5d": 14, "the rest": 23}, "states_at_the_fermi_level_per_eV_per_atom_of_its_element": {"Zr 4d": 0.99, "Ti 3d": 1.37, "Au 5d": 0.084}}, "ground_state": {"method": "r²SCAN", "program": "our DFT code", "energy_above_hull_meV_per_atom": 79, "magnetic_order": "antiferromagnetic"}, "notes_on_the_results": {"notes": ["Within 1.5 eV of the Fermi level the density of states, per eV and atom and averaged over about 0.1 eV, is highest (1.10) at +1.30 eV. Within 1.5 eV of the Fermi level it is lowest (0.26) at the lower end of that range."]}, "run_times": {"this_property": ["Our DFT code, r²SCAN single point with density of states (16 atoms, 200 k-points, 1,134-point k-mesh for the density of states, spin-polarised): 10 min on 16 vCPUs (Intel Xeon)."]}}